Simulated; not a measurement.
{"formula": "NdFeO3", "space_group": "Pnma", "property": "lattice thermal conductivity", "of": {"temperature_K": 600}, "method": {"name": "the phonons' Boltzmann equation with three-phonon, four-phonon and isotope scattering but none by spins, and wave-like tunnelling between branches, on forces from r²SCAN+U", "program": "Our DFT code, phono3py 4.13 and FourPhonon 1.3, with our own scripts for the force constants", "known_error": "In our test of r²SCAN near 300 K on 7 crystals with such strongly damped phonons, it was typically a factor of 1.4 from the measured value, and mostly too low. None of those was a metal or a magnet, or held hydrogen."}, "notes": ["The conductivity is a mean over directions, for the perfect lattice as it is at 0 K, whether or not that survives to this temperature.", "The force constants were fitted to the forces in 70 randomly displaced supercells, with Born charges found by perturbation theory in our DFT code with PBEsol+U, on the crystal as relaxed in that, with a U of 3.5 eV on Fe.", "The forces are those of the antiferromagnetic state that was calculated, at 0 K. Heat that the spins carry is left out, and so is their scattering of phonons. That scattering would lower the lattice's part, above all where the spins are disordered. In our test at 300 K, MnF₂, MnO and MnTe, and NiO and Fe₂O₃ with a U, came out at 0.7 to 1.4 times their measured conductivities, but Cr₂O₃ at 3.4 times.", "The strongest bonds set the cubic forces' share, which says little of a loosely held atom.", "The carriers' medians are weighted by the heat that each mode carries, and that of the free path needn't be the product of the other two. These medians follow whichever modes still carry the heat, so more scattering can raise them.", "Branches are counted from the lowest at each wavevector.", "The phonons' mesh has 315 wavevectors, and a listed mode's share of the heat is that of all its equivalent wavevectors together. The modes nearest Γ also stand for the longer waves that the mesh misses, so their shares, and those of the lowest frequencies, depend on the mesh.", "Tunnelling between branches is in the conductivity, and is left out of the shares of the heat and of the medians.", "The 4f levels of Nd, which scatter phonons and hold heat in a real crystal, are left out.", "The heat capacity and the diffusivity too are the vibrations' alone.", "Wavevectors q are in the reciprocal axes of the conventional cell.", "Our tests of these vibrations against measurement had no crystal with a partly filled 4f shell in the core.", "The remaining notes are on the crystal's structure and ground state.", "Nd is calculated as trivalent, with its 4f electrons held in the core, so their moment and levels are left out. Its PAW file is pslibrary's, regenerated with an added f projector that was set by agreement with VASP.", "In our tests on oxides, the gap in r²SCAN with a U missed measured ones by 0.5 eV on average, and was about as often too wide as too narrow.", "r²SCAN+U can choose the wrong magnetic order, or give one to a crystal that really has none."], "caution": "Some of these results are doubtful; see the notes after them.", "structure": {"cell": {"a": 5.62, "b": 7.786, "c": 5.458}, "sites": [["Nd", "4c", 0.0526, 0.25, 0.4872], ["Fe", "4a", 0, 0, 0], ["O", "4c", 0.4758, 0.25, 0.5879], ["O", "8d", 0.2065, 0.5468, 0.7064]], "relaxed_in": "r²SCAN+U (U = 2.5 eV on Fe)", "starting_structure": "a measured one from the Crystallography Open Database"}, "values": {"conductivity_W_per_m_K": 3.2, "conductivity_by_axis_W_per_m_K": {"a": 2.7, "b": 3.4, "c": 3.4}, "isotopically_pure_conductivity_W_per_m_K": 3.2, "conductivity_in_100_nm_grains_W_per_m_K": 2.5, "conductivity_by_axis_within_one_100_nm_grain_W_per_m_K": {"a": 2.2, "b": 2.7, "c": 2.5}, "frequency_below_which_heat_is_carried_in_100_nm_grains_cm-1": {"50%": 70, "90%": 323}, "percent_of_heat_by_the_lowest_three_branches_in_100_nm_grains": 67, "lattice_thermal_diffusivity_mm2_per_s": 0.96, "isochoric_heat_capacity_MJ_per_m3_K": 3.27, "heat_carriers": {"median_free_path_nm": 22, "median_speed_km_per_s": 3.0, "median_lifetime_ps": 7.1, "percent_of_heat_capacity_that_carries_half_the_heat": 0.4}, "frequency_below_which_heat_is_carried_cm-1": {"50%": 63, "90%": 253}, "percent_of_heat_by_frequency_cm-1": {"0 to 50": 38, "50 to 100": 40, "100 to 150": 5, "150 to 200": 3, "200 to 250": 4, "250 to 300": 2, "300 to 350": 1, "350 to 400": 2, "over 400": 5}, "percent_of_heat_by_branch": {"1": 19, "2": 28, "3": 28, "4": 2, "5": 1, "6": 1, "7 to 60": 21}, "modes_that_carry_the_most_heat": [{"branch": 3, "at": "q = (0, 0, 1/9)", "equivalent_wavevectors": 2, "frequency_cm-1": 44, "speed_km_per_s": 6.3, "lifetime_ps": 31, "percent_of_heat": 7.7}, {"branch": 3, "at": "q = (0, 1/5, 1/9)", "equivalent_wavevectors": 4, "frequency_cm-1": 70, "speed_km_per_s": 5.7, "lifetime_ps": 8.2, "percent_of_heat": 3.8}, {"branch": 3, "at": "q = (0, 1/5, 0)", "equivalent_wavevectors": 2, "frequency_cm-1": 54, "speed_km_per_s": 6.0, "lifetime_ps": 12, "percent_of_heat": 3.7}, {"branch": 2, "at": "q = (1/7, 0, 0)", "equivalent_wavevectors": 2, "frequency_cm-1": 33, "speed_km_per_s": 3.8, "lifetime_ps": 27, "percent_of_heat": 3.4}, {"branch": 3, "at": "q = (1/7, 0, 1/9)", "equivalent_wavevectors": 4, "frequency_cm-1": 67, "speed_km_per_s": 5.6, "lifetime_ps": 7.0, "percent_of_heat": 3.0}, {"branch": 3, "at": "q = (1/7, 1/5, 0)", "equivalent_wavevectors": 4, "frequency_cm-1": 76, "speed_km_per_s": 5.2, "lifetime_ps": 7.4, "percent_of_heat": 3.0}, {"branch": 2, "at": "q = (1/7, 0, 1/9)", "equivalent_wavevectors": 4, "frequency_cm-1": 41, "speed_km_per_s": 3.5, "lifetime_ps": 16, "percent_of_heat": 2.8}, {"branch": 2, "at": "q = (0, 1/5, 0)", "equivalent_wavevectors": 2, "frequency_cm-1": 34, "speed_km_per_s": 3.8, "lifetime_ps": 21, "percent_of_heat": 2.7}], "heat_capacity_weighted_anharmonic_linewidth_percent_of_frequency": 5.5, "cubic_forces_at_classical_thermal_displacements_percent_of_harmonic": 20, "four_phonon_percent_of_heat_carrying_phonons_scattering": 11, "tunnelling_percent_of_conductivity": 20}, "ground_state": {"method": "r²SCAN+U", "program": "our DFT code", "energy_above_hull_meV_per_atom": 0, "magnetic_order_without_4f_moments": "antiferromagnetic"}, "notes_on_the_results": {"notes": ["The conductivity would be 10% higher without four-phonon scattering, and unchanged in the relaxation-time approximation.", "Our own correction for the longest sound waves, which phono3py's mesh samples poorly, gives 15% of the conductivity.", "The grains' walls are taken to scatter every phonon. The conductivity in grains includes 0.65 W/(m K) of tunnelling, which was calculated again with the walls' scattering added to the modes' widths. The values by axis within one grain include tunnelling.", "Tunnelling isn't calculated again for the mean values without four-phonon scattering and with one isotope of each element, but is held at 0.65 W/(m K).", "By the fitted force constants, the lowest optical mode at Γ is 91 cm⁻¹, moving the atoms mostly along b, with 87% of its kinetic energy on Nd; and the lowest mode of the waves that double the cell, at q = (1/2, 0, 1/2), is 65 cm⁻¹, with 82% of its kinetic energy on Nd and 10% on O. A mode can be low because its atoms are heavy, so these shares needn't show which atom is held most loosely.", "At 600 K its phonons are strongly damped. Heat then also shifts their frequencies, which is left out, and can change the value by a third or more.", "A separate calculation of its harmonic spectrum, by frozen waves, found no imaginary mode at its own wavevectors."]}, "run_times": {"this_property": ["Drawing of randomly displaced supercells: 2 s on 4 vCPUs (AMD EPYC).", "Our DFT code, r²SCAN+U single point, 74 runs (spin-polarised): from 10 s (60 atoms, 6 k-points) to 48 s (100 atoms, 4 k-points) on 16 vCPUs, summing to 32 min.", "Our DFT code, PBEsol+U single point, 2 runs (20 atoms, spin-polarised): 25 s (36 k-points) and 66 s (180 k-points) on 4 vCPUs (Intel Xeon).", "Our DFT code, PBEsol+U relaxation (20 atoms, 36 k-points, spin-polarised, 7 steps): 56 s on 4 vCPUs (AMD EPYC 9R45).", "Our DFT code, PBEsol+U single point with band energies, 2 runs (20 atoms, 180 k-points, spin-polarised): 1.7 min (bands at 20 k-points) and 3.1 min (bands at 102 k-points) on 4 vCPUs (Intel Xeon).", "Our DFT code, PBEsol+U DFPT permittivity and Born charges with their ground state (20 atoms, 72 k-points, 288-point k-mesh for the field's response in a reduced basis, spin-polarised): 4.7 min on 16 vCPUs (AMD EPYC).", "phono3py and FourPhonon, phonon Boltzmann transport with three-phonon scattering and randomly sampled four-phonon processes, after a fit of force constants to given forces (20 atoms, 315 three-phonon q-points): 5.0 min on 16 vCPUs (Intel Xeon).", "Together these used 12 vCPU-hours."]}}